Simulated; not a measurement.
{"formula": "C9H14N4O", "space_group": "P-1", "property": "electric field gradients and quadrupole couplings", "method": {"name": "r²SCAN+rVV10", "program": "dft", "known_error": "In our tests on 74 crystals, 83 quadrupole couplings of various elements lay typically 10% from the measured ones, and within 25% four times in five, though small ones can be far off."}, "notes": ["The gradients are for atoms at rest. Vzz is the tensor's principal value of largest size. A coupling is the size of eQVzz/h, for the isotope's tabulated quadrupole moment Q (Stone, IAEA, INDC(NDS)-0833, 2021). A site's number counts its element's sites in the structure's order.", "Our tests had no ²H, and no ¹⁴N in a molecule. Where water or a CH₃, NH₃ or NH₄ group turns, a measured coupling is an average, and can be far smaller.", "The remaining notes are on the crystal's structure and ground state.", "In a crystal of molecules, the gap in r²SCAN+rVV10 was typically 35 to 45% narrower than by G₀W₀ in our tests."], "caution": "Some of these results are doubtful; see the notes after them.", "values": {"sites": {"C1": {"Vzz_1e21_V_per_m2": 2.01, "asymmetry": 0.42}, "C2": {"Vzz_1e21_V_per_m2": -0.68, "asymmetry": 0.62}, "C3": {"Vzz_1e21_V_per_m2": 2.2, "asymmetry": 0.88}, "C4": {"Vzz_1e21_V_per_m2": 1.97, "asymmetry": 0.41}, "C5": {"Vzz_1e21_V_per_m2": 0.77, "asymmetry": 0.72}, "C6": {"Vzz_1e21_V_per_m2": 1.19, "asymmetry": 0.11}, "C7": {"Vzz_1e21_V_per_m2": 2.19, "asymmetry": 0.49}, "C8": {"Vzz_1e21_V_per_m2": -0.64, "asymmetry": 0.54}, "C9": {"Vzz_1e21_V_per_m2": -3.68, "asymmetry": 0.25}, "H1": {"Vzz_1e21_V_per_m2": 3.2, "asymmetry": 0.18, "isotope": "2H", "quadrupole_coupling_size_MHz": 0.221, "highest_NQR_line_MHz": 0.176}, "H2": {"Vzz_1e21_V_per_m2": 2.73, "asymmetry": 0.02, "isotope": "2H", "quadrupole_coupling_size_MHz": 0.189, "highest_NQR_line_MHz": 0.142}, "H3": {"Vzz_1e21_V_per_m2": 2.76, "asymmetry": 0.04, "isotope": "2H", "quadrupole_coupling_size_MHz": 0.191, "highest_NQR_line_MHz": 0.145}, "H4": {"Vzz_1e21_V_per_m2": 2.75, "asymmetry": 0.02, "isotope": "2H", "quadrupole_coupling_size_MHz": 0.19, "highest_NQR_line_MHz": 0.143}, "H5": {"Vzz_1e21_V_per_m2": 2.72, "asymmetry": 0.05, "isotope": "2H", "quadrupole_coupling_size_MHz": 0.188, "highest_NQR_line_MHz": 0.143}, "H6": {"Vzz_1e21_V_per_m2": 2.84, "asymmetry": 0.19, "isotope": "2H", "quadrupole_coupling_size_MHz": 0.196, "highest_NQR_line_MHz": 0.156}, "H7": {"Vzz_1e21_V_per_m2": 2.69, "asymmetry": 0.05, "isotope": "2H", "quadrupole_coupling_size_MHz": 0.186, "highest_NQR_line_MHz": 0.142}, "H8": {"Vzz_1e21_V_per_m2": 2.63, "asymmetry": 0.02, "isotope": "2H", "quadrupole_coupling_size_MHz": 0.182, "highest_NQR_line_MHz": 0.137}, "H9": {"Vzz_1e21_V_per_m2": 2.76, "asymmetry": 0.06, "isotope": "2H", "quadrupole_coupling_size_MHz": 0.19, "highest_NQR_line_MHz": 0.146}, "H10": {"Vzz_1e21_V_per_m2": 2.68, "asymmetry": 0.02, "isotope": "2H", "quadrupole_coupling_size_MHz": 0.185, "highest_NQR_line_MHz": 0.14}, "H11": {"Vzz_1e21_V_per_m2": 2.74, "asymmetry": 0.0, "isotope": "2H", "quadrupole_coupling_size_MHz": 0.19, "highest_NQR_line_MHz": 0.142}, "H12": {"Vzz_1e21_V_per_m2": 2.73, "asymmetry": 0.01, "isotope": "2H", "quadrupole_coupling_size_MHz": 0.189, "highest_NQR_line_MHz": 0.142}, "H13": {"Vzz_1e21_V_per_m2": 2.76, "asymmetry": 0.02, "isotope": "2H", "quadrupole_coupling_size_MHz": 0.191, "highest_NQR_line_MHz": 0.144}, "H14": {"Vzz_1e21_V_per_m2": 2.67, "asymmetry": 0.04, "isotope": "2H", "quadrupole_coupling_size_MHz": 0.184, "highest_NQR_line_MHz": 0.14}, "O": {"Vzz_1e21_V_per_m2": 17.4, "asymmetry": 0.36, "isotope": "17O", "quadrupole_coupling_size_MHz": 10.8, "highest_NQR_line_MHz": 3.15}, "N1": {"Vzz_1e21_V_per_m2": -7.9, "asymmetry": 0.43, "Vzz_axis": "at 77° to the line to its nearest atom, an H", "isotope": "14N", "quadrupole_coupling_size_MHz": 3.91, "highest_NQR_line_MHz": 3.35}, "N2": {"Vzz_1e21_V_per_m2": -10.0, "asymmetry": 0.01, "Vzz_axis": "at 70° to its shortest bond (to C)", "isotope": "14N", "quadrupole_coupling_size_MHz": 4.95, "highest_NQR_line_MHz": 3.72}, "N3": {"Vzz_1e21_V_per_m2": 13.5, "asymmetry": 0.07, "Vzz_axis": "towards a neighbouring O", "isotope": "14N", "quadrupole_coupling_size_MHz": 6.7, "highest_NQR_line_MHz": 5.14}, "N4": {"Vzz_1e21_V_per_m2": -7.23, "asymmetry": 0.29, "Vzz_axis": "at 47° to its shortest bond (to C)", "isotope": "14N", "quadrupole_coupling_size_MHz": 3.57, "highest_NQR_line_MHz": 2.94}}}, "structure": {"cell": {"a": 6.325, "b": 8.109, "c": 9.042, "alpha": 105.7, "beta": 91.21, "gamma": 93.62}, "sites": [["C", "2i", -0.0132, 0.3457, 0.1416], ["C", "2i", 0.05, 0.422, 0.3142], ["C", "2i", 0.2062, 0.1124, 0.1244], ["C", "2i", 0.2518, 0.025, 0.6669], ["C", "2i", 0.278, 0.3802, 0.3413], ["C", "2i", 0.2792, 0.1829, 0.2966], ["C", "2i", 0.3489, 0.3675, 0.0683], ["C", "2i", 0.4244, 0.4523, 0.2376], ["C", "2i", 0.484, 0.1172, 0.3288], ["H", "2i", -0.0149, 0.1432, 0.6484], ["H", "2i", 0.056, 0.6323, 0.6145], ["H", "2i", 0.0488, 0.5526, 0.9113], ["H", "2i", 0.039, 0.561, 0.3486], ["H", "2i", 0.0647, 0.0254, 0.1135], ["H", "2i", 0.1135, 0.1952, 0.8319], ["H", "2i", 0.1542, 0.7437, 0.8747], ["H", "2i", 0.1654, 0.1364, 0.3688], ["H", "2i", 0.312, 0.4645, 0.0101], ["H", "2i", 0.3295, 0.0415, 0.058], ["H", "2i", 0.3275, 0.4335, 0.4622], ["H", "2i", 0.4197, 0.5918, 0.2668], ["H", "2i", 0.4112, 0.5734, 0.7423], ["H", "2i", 0.4693, 0.2912, 0.0025], ["O", "2i", 0.4165, 0.8138, 0.5345], ["N", "2i", 0.12, 0.1516, 0.7142], ["N", "2i", 0.1573, 0.2513, 0.0569], ["N", "2i", 0.2354, 0.9093, 0.5315], ["N", "2i", 0.423, 0.0102, 0.7579]], "relaxed_in": "r²SCAN+rVV10", "starting_structure": "a measured one from the Crystallography Open Database"}, "ground_state": {"method": "r²SCAN+rVV10", "program": "dft", "energy_above_hull_meV_per_atom": 208, "magnetic_order": "none"}, "notes_on_the_results": {"notes": ["By Löwdin's projections, N1's p orbital along the axis of Vzz holds 1.70 electrons, and the two across it 1.28 each on average; N2's p orbital along the axis of Vzz holds 1.64 electrons, and the two across it 1.13 each on average; N3's p orbital along the axis of Vzz holds 0.83 electrons, and the two across it 1.45 each on average. These counts move charge from anions to cations, so they compare only between sites with like neighbours, and to about 0.03 electron. In our tests such counts followed large changes of a gradient, but not always those of about 10%.", "Where the asymmetry is near 1, Vzz's sign and axis say little.", "The remaining notes are on the crystal's structure and ground state.", "Its volume ends 8% smaller than in the measured structure from which it began. The calculation leaves out thermal and zero-point expansion."]}, "run_times": {"this_property": ["r²SCAN+rVV10 single point with electric field gradients (56 atoms, 96 k-points): 14 s on 16 vCPUs (AMD EPYC).", "r²SCAN+rVV10 single point (56 atoms, 96 k-points): 37 s on 16 vCPUs (AMD EPYC).", "Together these used 14 vCPU-minutes."]}}